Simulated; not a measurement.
{"formula": "ScCoRhIn", "space_group": "F-43m", "property": "magnetic moments under pressure", "method": {"name": "r²SCAN, from cells of slightly less and more volume with the shape and atoms relaxed, at 0 K", "program": "dft", "known_error": "In our tests of r²SCAN on three strongly magnetic metals, the net moment's fall with pressure was within 12% of the measured one in two of them, but three times too small in YFe₂, and in 29 crystals whose d ln m/d ln V was 1 or more, another meta-GGA found no magnetic order in half, and typically differed by a factor of two in the rest."}, "notes": ["The remaining notes are on the crystal's structure and ground state.", "r²SCAN puts the magnetic metals Cr, Fe and Co too low in energy beside many of their compounds, so one that has been made can seem unstable, most of all where that element is among its competing phases.", "r²SCAN can give a metal moments that are too large, or that the real one lacks, and can choose the wrong order."], "caution": "The crystal's structure or ground state is in some doubt; see the notes after the results.", "structure": {"cell": {"a": 6.341}, "sites": [["Sc", "4a", 0, 0, 0], ["Co", "4c", 0.25, 0.25, 0.25], ["Rh", "4d", 0.75, 0.75, 0.75], ["In", "4b", 0.5, 0.5, 0.5]], "relaxed_in": "r²SCAN", "starting_structure": "a calculated one from the Open Quantum Materials Database"}, "values": {"log_moment_slope_with_log_volume": 1.9, "hydrostatic_bulk_modulus_GPa": 131}, "ground_state": {"method": "r²SCAN", "program": "dft", "energy_above_hull_meV_per_atom": 69, "magnetic_order": "antiferromagnetic"}, "notes_on_the_results": {"notes": ["With 2% less and more volume (steps of 0.02 in ln V), and the shape and atoms relaxed, in the same magnetic order, the pressure changes by +2.73 and −2.50 GPa, which is a bulk modulus of 131 GPa.", "The integral of the spin density's size, which is 0.47 μB per atom, changes by −4.00% when squeezed and by +3.58% when stretched, so d ln m/d ln V is 1.90.", "The remaining notes are on the crystal's structure and ground state.", "In its magnetic order, a distortion strains the crystal by up to 1.0%, which is averaged out in the structure that is given."]}, "run_times": {"this_property": ["r²SCAN relaxation in a fixed cell, 5 runs (16 atoms, 392 k-points, spin-polarised, 1 step): 24 to 45 s each on 16 vCPUs, summing to 2.9 min."]}}